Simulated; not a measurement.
{"material": "amorphous SiO₂/largely crystalline HfO₂ with an oxide layer of 50% Mg and 50% Po, at 10.9×10¹⁴ cations/cm²", "family": "thinner and thicker dipole layers between amorphous silica and largely crystalline hafnia", "design": {"dopant": "Mg", "codopant": "Po", "share": 50, "cations": 12}, "added_cations_1e14_per_cm2": {"Mg": 5.44, "Po": 5.44}, "method": "Learned potentials made this structure. NEP89 quenched the two films, and PET-MAD relaxed them, and then, with every mass set to 25 u, melted the middle of the stack at 5000 K, held it at 3200 K for 4.5 ps, cooled it to 1400 K in 9 ps and then to 100 K, and relaxed it. r²SCAN at 500 eV (PAW, Γ point, dipole correction) then relaxed it for up to 12 steps, towards 0.12 eV/Å. Atoms tagged 0 stayed where the potentials put them, and those tagged 2 moved as one body. The undoped stacks' and crystalline oxides' values were calculated beforehand in the DFT code, with the same PAW files. A threshold shift is the vacuum step of a blank, which is the same stack with a layer of HfO₂, less this stack's. The blank's layer has as many cations as this one. What HSE06 adds to the blank is taken from a blank with eight. No cell was tested for whether bonds still join the silica to the hafnia.", "check_against_measurements": "At this dose the method failed its check. With La, Al and Y, mean shifts from the blank were 0.37 V off, where predicting no shift gives 0.29, though the three came out in the measured order. From the stack with no layer, which wasn't the check's zero, they were 0.20 V off. The measured values were interpolated or scaled from other doses, and the other elements and quantities are unchecked at this one. Measured with Mg alone, in other stacks: −0.2 V (Ritzenthaler et al., ICICDT 2015) and −0.5 V (Sato et al., VLSI Symposium 2008), both at unknown doses. No measured shift was compared for Po.", "limits": "There is no silicon channel, gate metal or fixed charge, and the layer was put at the interface by hand. The potentials have no explicit long-range electrostatics. PET-MAD's energies favour large dipoles more than r²SCAN's do, so it probably exaggerates differences between layers. The slab's free faces can set its gap. The melt's height is fixed by an assumed volume for each oxide, which the added thickness mostly repeats.", "note": "This is one small glass. Its step scatters from glass to glass by 0.6 to 1.2 V, depending on the layer, so only the mean of many is a prediction. A state's shares are as the DFT code divides it among the atoms, and another division would give other shares.", "zero_of_the_shifts": "The blank only adds HfO₂ to HfO₂, which should shift nothing, yet its vacuum step lies 0.41 ± 0.05 V from that of the stack with no layer, for an unknown cause. So the zero of these shifts is unsure by about that much, and those from the blank were mostly more negative than the measured ones.", "threshold_shift_of_all_cells_V": {"mean": -0.661, "standard_error": 0.072, "cells": 127, "mean_from_the_stack_with_no_layer": -0.252}, "r2SCAN": {"vacuum_step_hafnia_less_silica_eV": -0.012, "slab_gap_eV": 2.971, "highest_filled_state_shares": {"Si": 0.0, "O": 0.95, "Hf": 0.04, "Po": 0.0, "Mg": 0.0}, "lowest_empty_state_shares": {"Si": 0.01, "O": 0.48, "Hf": 0.06, "Po": 0.45, "Mg": 0.0}, "threshold_shift_V": -1.712, "largest_force_left_eV_per_angstrom": 0.115, "dopants": {"Mg": {"effective_coordination_number": 4.09, "oxygen_bond_angstrom": 2.01, "share_of_its_oxygens_on_Si": 0.4, "share_of_its_oxygens_on_Hf": 0.45}, "Po": {"effective_coordination_number": 3.72, "oxygen_bond_angstrom": 2.082, "share_of_its_oxygens_on_Si": 0.32, "share_of_its_oxygens_on_Hf": 0.5}}, "Si_O_Si_bridges": 41, "oxygens_on_one_Si": 14, "O_O_bonds": 0}, "structure_from_the_learned_potentials": {"cell_angstrom": [10.5, 10.5, 30.0], "elements": "Si Si O O Si O O Si O Si Si Si O O O O Si Si O O O O Si O O O O O Si O Si O O O O O Si O Si O Si O O O O O O O O O Si O Si Si Si Si O Si O O O O O Si Si O O O O O O Si O O O O O O Hf O O O O O Hf O O Hf O Hf O O Hf O O O Hf Hf O Hf Hf O O Hf O O O O Hf Hf O Hf Hf Hf O O O O Hf O O O O O O O Hf O Hf Hf O O Hf O O O O Hf Hf Hf O Hf O O O Po O O Mg O Po O O Mg O O O Po Mg Mg Po O O O Po O O Po O Mg Mg O O O", "tags": "100111101110010111010010101001011010100111000111111010001110000100111010112212212112222221111121121222211212222121211112221111112122212121211122111111111111111111111111111111", "positions_angstrom": [[5.409, 4.012, 15.648], [10.06, 7.42, 6.331], [2.42, 7.739, 7.47], [3.472, 7.926, 9.726], [0.811, 8.93, 13.548], [0.61, 3.634, 9.351], [6.661, 5.627, 10.387], [6.4, 3.985, 6.878], [5.319, 9.596, 10.198], [2.56, 0.135, 12.081], [7.291, 2.039, 11.757], [7.18, 6.887, 6.025], [9.618, 8.591, 7.383], [1.292, 10.441, 13.065], [2.889, 2.609, 8.394], [0.644, 9.144, 9.749], [0.163, 4.826, 10.353], [7.558, 4.406, 9.7], [6.654, 5.325, 5.935], [0.624, 6.38, 10.155], [2.307, 5.9, 5.674], [6.117, 7.909, 5.294], [5.134, 5.505, 11.045], [0.992, 3.598, 6.868], [4.263, 4.616, 9.956], [8.722, 7.001, 5.465], [9.013, 4.904, 10.206], [6.251, 1.048, 8.442], [8.091, 9.01, 7.748], [6.797, 3.132, 15.733], [3.432, 8.661, 8.32], [2.033, 0.682, 10.635], [1.678, 8.123, 17.319], [0.709, 1.144, 8.315], [5.047, 4.819, 12.473], [4.889, 4.062, 7.447], [2.095, 7.455, 15.905], [2.571, 5.163, 8.148], [4.986, 8.916, 5.919], [8.746, 2.121, 12.427], [1.471, 10.48, 9.262], [0.926, 8.038, 12.19], [0.806, 8.001, 5.427], [0.138, 6.085, 7.092], [6.625, 2.439, 6.297], [1.659, 4.055, 17.25], [7.228, 0.65, 10.95], [5.876, 5.508, 15.181], [3.683, 1.138, 12.697], [7.084, 3.127, 10.555], [4.36, 8.508, 10.94], [2.778, 10.134, 8.313], [0.167, 7.873, 10.761], [1.266, 2.675, 8.203], [3.678, 4.028, 8.514], [6.469, 0.862, 6.817], [4.954, 7.11, 11.522], [5.118, 0.785, 13.465], [0.548, 4.257, 11.815], [7.447, 4.266, 8.077], [7.717, 10.283, 6.761], [4.834, 8.659, 7.526], [3.55, 8.438, 5.233], [6.573, 10.47, 9.67], [1.484, 5.181, 6.922], [7.299, 7.582, 7.511], [2.729, 9.668, 19.229], [7.754, 9.471, 9.222], [9.511, 3.098, 15.319], [5.354, 0.035, 5.892], [1.235, 3.574, 14.282], [2.321, 7.546, 5.855], [2.645, 0.965, 21.078], [1.626, 1.067, 17.361], [3.75, 4.406, 24.716], [6.195, 7.9, 24.764], [7.905, 1.053, 21.054], [6.515, 6.148, 22.952], [7.632, 0.9, 23.232], [8.669, 5.007, 13.192], [3.794, 6.145, 22.756], [5.586, 6.106, 19.109], [1.892, 8.48, 14.652], [9.048, 9.648, 22.755], [7.632, 4.399, 23.238], [9.002, 7.901, 24.712], [3.748, 0.901, 24.707], [2.383, 7.897, 23.233], [6.19, 0.896, 24.757], [1.486, 4.421, 19.375], [5.397, 9.683, 19.004], [5.701, 2.627, 19.313], [9.343, 9.6, 20.623], [10.464, 4.538, 20.754], [8.996, 0.902, 24.708], [0.212, 9.634, 19.089], [1.566, 7.98, 19.367], [10.296, 6.148, 24.341], [6.301, 7.844, 17.246], [2.383, 4.4, 23.238], [5.048, 9.646, 24.335], [6.514, 2.65, 22.949], [1.268, 9.649, 22.954], [9.852, 3.491, 13.315], [8.941, 5.545, 16.253], [6.194, 4.395, 24.767], [5.205, 7.918, 20.84], [9.042, 2.654, 22.755], [5.045, 6.147, 24.343], [2.38, 0.9, 23.236], [3.793, 2.656, 22.757], [9.258, 6.18, 20.597], [7.635, 7.898, 23.237], [4.196, 2.661, 20.704], [1.264, 6.148, 22.946], [10.376, 0.876, 20.882], [2.689, 7.904, 21.122], [7.9, 7.832, 21.113], [9.353, 2.683, 20.579], [9.0, 4.406, 24.713], [3.796, 9.646, 22.751], [1.263, 2.649, 22.946], [2.756, 6.169, 19.172], [0.836, 6.379, 15.818], [2.629, 4.326, 21.065], [2.766, 5.851, 13.503], [1.37, 0.809, 19.404], [7.935, 9.635, 19.213], [10.295, 9.648, 24.342], [4.133, 6.135, 20.665], [0.945, 7.896, 24.763], [0.939, 0.9, 24.765], [5.045, 2.649, 24.342], [0.215, 6.153, 18.723], [0.943, 4.396, 24.764], [2.96, 2.699, 19.04], [3.752, 7.899, 24.706], [4.072, 9.642, 20.676], [10.294, 2.649, 24.34], [6.636, 7.948, 19.34], [4.903, 0.833, 15.052], [6.611, 0.85, 19.477], [6.519, 9.647, 22.944], [9.042, 6.15, 22.755], [7.97, 4.389, 20.919], [9.677, 7.137, 17.184], [9.102, 7.84, 11.093], [4.174, 3.461, 14.704], [6.468, 4.39, 19.618], [9.826, 8.923, 14.194], [8.228, 1.94, 16.575], [4.732, 4.234, 17.098], [7.306, 7.323, 13.433], [7.74, 5.79, 14.715], [10.479, 7.811, 20.762], [5.701, 9.807, 13.087], [0.382, 2.662, 19.236], [2.892, 3.97, 13.062], [4.935, 6.262, 17.2], [0.358, 4.491, 15.886], [2.958, 2.526, 16.952], [6.14, 1.955, 12.889], [6.515, 0.766, 17.327], [5.127, 4.425, 21.058], [5.592, 9.688, 16.411], [8.237, 2.365, 18.634], [7.392, 9.635, 15.338], [7.844, 9.26, 13.347], [3.349, 9.221, 11.949], [4.54, 6.427, 14.011], [8.152, 6.341, 11.816], [5.197, 0.823, 20.978], [8.257, 6.643, 18.853], [3.663, 7.025, 15.86]]}, "structure_after_r2SCAN": {"cell_angstrom": [10.5, 10.5, 30.0], "elements": "Si Si O O Si O O Si O Si Si Si O O O O Si Si O O O O Si O O O O O Si O Si O O O O O Si O Si O Si O O O O O O O O O Si O Si Si Si Si O Si O O O O O Si Si O O O O O O Si O O O O O O Hf O O O O O Hf O O Hf O Hf O O Hf O O O Hf Hf O Hf Hf O O Hf O O O O Hf Hf O Hf Hf Hf O O O O Hf O O O O O O O Hf O Hf Hf O O Hf O O O O Hf Hf Hf O Hf O O O Po O O Mg O Po O O Mg O O O Po Mg Mg Po O O O Po O O Po O Mg Mg O O O", "tags": "100111101110010111010010101001011010100111000111111010001110000100111010112212212112222221111121121222211212222121211112221111112122212121211122111111111111111111111111111111", "positions_angstrom": [[5.498, 4.229, 15.575], [10.06, 7.42, 6.331], [2.42, 7.739, 7.47], [3.509, 7.943, 9.728], [0.828, 9.034, 13.487], [0.609, 3.648, 9.336], [6.684, 5.702, 10.309], [6.4, 3.985, 6.878], [5.339, 9.662, 10.211], [2.579, 0.208, 12.029], [7.336, 2.108, 11.748], [7.18, 6.887, 6.025], [9.618, 8.591, 7.383], [1.266, 10.544, 12.957], [2.889, 2.609, 8.394], [0.671, 9.173, 9.731], [0.189, 4.875, 10.314], [7.587, 4.461, 9.684], [6.654, 5.325, 5.935], [0.662, 6.422, 10.108], [2.307, 5.9, 5.674], [6.117, 7.909, 5.294], [5.178, 5.562, 11.003], [0.992, 3.598, 6.868], [4.27, 4.653, 9.944], [8.722, 7.001, 5.465], [9.043, 4.961, 10.16], [6.251, 1.048, 8.442], [8.091, 9.01, 7.748], [6.901, 3.37, 15.595], [3.432, 8.661, 8.32], [2.066, 0.748, 10.58], [1.783, 8.386, 17.207], [0.709, 1.144, 8.315], [5.167, 4.878, 12.422], [4.889, 4.062, 7.447], [2.191, 7.676, 15.819], [2.571, 5.163, 8.148], [4.986, 8.916, 5.919], [8.772, 2.216, 12.459], [1.482, 10.502, 9.25], [0.919, 8.091, 12.162], [0.806, 8.001, 5.427], [0.138, 6.085, 7.092], [6.625, 2.439, 6.297], [1.806, 4.33, 17.143], [7.305, 0.72, 10.922], [5.944, 5.723, 15.09], [3.7, 1.213, 12.624], [7.114, 3.202, 10.561], [4.384, 8.565, 10.936], [2.778, 10.134, 8.313], [0.186, 7.904, 10.724], [1.266, 2.675, 8.203], [3.678, 4.028, 8.514], [6.469, 0.862, 6.817], [5.016, 7.178, 11.505], [5.119, 0.856, 13.427], [0.599, 4.324, 11.767], [7.447, 4.266, 8.077], [7.717, 10.283, 6.761], [4.834, 8.659, 7.526], [3.55, 8.438, 5.233], [6.606, 10.507, 9.679], [1.484, 5.181, 6.922], [7.299, 7.582, 7.511], [2.856, 9.96, 19.088], [7.758, 9.482, 9.219], [9.603, 3.305, 15.289], [5.354, 0.035, 5.892], [1.326, 3.753, 14.236], [2.321, 7.546, 5.855], [2.78, 1.243, 20.956], [1.698, 1.343, 17.247], [3.881, 4.704, 24.596], [6.326, 8.199, 24.644], [8.042, 1.356, 20.916], [6.646, 6.447, 22.832], [7.763, 1.199, 23.112], [8.727, 5.127, 13.141], [3.925, 6.444, 22.636], [5.723, 6.391, 18.996], [1.983, 8.678, 14.545], [9.18, 9.946, 22.635], [7.763, 4.698, 23.118], [9.134, 8.199, 24.593], [3.88, 1.2, 24.587], [2.514, 8.196, 23.114], [6.321, 1.194, 24.637], [1.62, 4.709, 19.272], [5.511, 9.946, 18.852], [5.828, 2.912, 19.198], [9.461, 9.888, 20.506], [10.618, 4.841, 20.662], [9.128, 1.201, 24.588], [0.331, 9.908, 18.979], [1.689, 8.268, 19.253], [10.428, 6.446, 24.221], [6.424, 8.09, 17.117], [2.514, 4.698, 23.118], [5.179, 9.945, 24.216], [6.645, 2.949, 22.83], [1.4, 9.947, 22.834], [9.913, 3.617, 13.295], [9.049, 5.758, 16.205], [6.325, 4.694, 24.648], [5.34, 8.211, 20.723], [9.173, 2.952, 22.636], [5.177, 6.445, 24.224], [2.511, 1.199, 23.116], [3.924, 2.955, 22.637], [9.399, 6.462, 20.501], [7.766, 8.196, 23.118], [4.334, 2.948, 20.602], [1.395, 6.446, 22.827], [10.506, 1.16, 20.767], [2.821, 8.202, 20.989], [8.03, 8.129, 20.98], [9.489, 2.98, 20.484], [9.132, 4.704, 24.594], [3.927, 9.944, 22.631], [1.394, 2.947, 22.826], [2.898, 6.455, 19.043], [0.937, 6.609, 15.724], [2.777, 4.617, 20.934], [2.877, 6.017, 13.352], [1.482, 1.095, 19.308], [8.058, 9.927, 19.07], [10.427, 9.946, 24.223], [4.266, 6.418, 20.557], [1.076, 8.195, 24.644], [1.07, 1.199, 24.645], [5.176, 2.947, 24.223], [0.341, 6.421, 18.61], [1.075, 4.695, 24.644], [3.074, 2.949, 18.945], [3.884, 8.198, 24.586], [4.18, 9.926, 20.564], [10.425, 2.948, 24.221], [6.77, 8.223, 19.242], [4.866, 0.955, 14.995], [6.734, 1.142, 19.367], [6.65, 9.946, 22.824], [9.174, 6.449, 22.635], [8.112, 4.676, 20.768], [9.788, 7.362, 17.097], [9.119, 7.883, 11.006], [4.248, 3.663, 14.658], [6.594, 4.671, 19.498], [9.855, 9.02, 14.155], [8.28, 2.127, 16.464], [4.858, 4.459, 17.03], [7.365, 7.48, 13.425], [7.832, 5.917, 14.689], [10.609, 8.093, 20.644], [5.714, 9.874, 13.062], [0.495, 2.962, 19.131], [2.98, 4.118, 13.041], [5.036, 6.486, 17.11], [0.45, 4.724, 15.83], [3.045, 2.763, 16.876], [6.159, 2.004, 12.843], [6.535, 1.056, 17.213], [5.268, 4.715, 20.942], [5.618, 9.908, 16.441], [8.354, 2.621, 18.451], [7.442, 9.928, 15.285], [7.865, 9.405, 13.371], [3.345, 9.278, 11.914], [4.628, 6.642, 13.913], [8.148, 6.458, 11.799], [5.333, 1.092, 20.847], [8.404, 6.946, 18.729], [3.764, 7.254, 15.752]]}, "run_times": ["melt and quench of 2 cells with the learned potential PET-MAD, 64 runs (174 atoms): 2,159 to 5,844 s each on 4 vCPUs (AMD EPYC, Intel Xeon).", "r²SCAN relaxation, 128 runs (174 atoms): 508 to 2,954 s each on 16 vCPUs (AMD EPYC, Intel Xeon).", "HSE06 single point, 4 runs (174 atoms): 959 to 1,443 s each on 16 vCPUs (AMD EPYC)."]}